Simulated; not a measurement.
{"formula": "YPt2Si", "space_group": "Pnma", "property": "surface energy and work function", "of": {"face": "(1 0 0)", "termination": "Y, with Si at 0.69 Å beneath it as cut"}, "method": {"name": "r²SCAN on a slab", "program": "dft", "known_error": "In our r²SCAN tests, work functions were 0.2 eV too low on average and up to 0.7 (37 faces of 16 crystals), and five elements' mean surface energies within 21% of measurement; compounds' are untested."}, "notes": ["The surface stress is rough: in our test on one face of a metal, it went from 0.8 to 1.9 N/m with the mesh and the thickness.", "The cut breaks 21.0 Y–Pt (2.98 to 3.15 Å), 10.5 Pt–Si (2.61 Å), 10.5 Y–Si (2.96 Å) and 5.2 Pt–Pt (2.91 Å) bonds per nm², for the two new faces together.", "The slab is bare and stoichiometric. A learned potential (PET-OMat) chose its cut and starting positions, from which r²SCAN relaxed it. A reconstruction may have been missed, and no other thickness was tried.", "The values leave out spin–orbit coupling."], "caution": "The crystal's structure or ground state is in some doubt; see the notes after the results.", "structure": {"cell": {"a": 7.309, "b": 6.927, "c": 5.512}, "sites": [["Y", "4c", 0.0266, 0.25, 0.1367], ["Pt", "8d", 0.1801, 0.0512, 0.5916], ["Si", "4c", 0.3783, 0.25, 0.8634]], "relaxed_in": "r²SCAN", "starting_structure": "a calculated one from the Materials Project", "slab": {"atoms": 32, "thickness_A": 14.6, "surface_cell": {"a": 5.51, "b": 6.93, "gamma": 90.0}}}, "values": {"surface_energy_J_per_m2": 1.6, "work_function_eV": 2.84, "tensile_surface_stress_averaged_over_directions_N_per_m": 1.9, "outer_atoms_move_out_from_slab_middle_A": {"Y": -0.22}}, "ground_state": {"method": "r²SCAN", "program": "dft", "energy_above_hull_meV_per_atom": 0, "magnetic_order": "none"}, "notes_on_the_results": {"notes": ["The remaining notes are on the crystal's structure and ground state.", "Learned potentials relaxed some other structures of this formula and put them higher, and DFT didn't calculate them, so one may still be lower."]}, "run_times": {"this_property": ["The learned potential PET-OMat, first guess at the structure, which DFT may not use (16 atoms): 10 s on 4 vCPUs (AMD EPYC).", "The learned potential PET-OMat, screening and relaxations of candidate slabs, 3 runs (at most 112 atoms): from 53 s (1 face) to 2.8 min (13 faces) on 16 vCPUs (AMD EPYC), summing to 4.6 min.", "r²SCAN relaxation in a fixed cell (48 atoms, 24 k-points, cell with vacuum, 6 steps): 5 s on one H100 GPU.", "r²SCAN relaxation in a fixed cell (32 atoms, 42 k-points, cell with vacuum, 5 steps): 48 s on 16 vCPUs (AMD EPYC).", "r²SCAN single point, 3 runs: from 2.0 min (16 atoms, 720 k-points) to 5.5 min (48 atoms, 48 k-points, cell with vacuum) on 4 vCPUs (Intel Xeon), summing to 10 min.", "r²SCAN single point (32 atoms, 80 k-points, cell with vacuum): 4 s on one H100 GPU.", "r²SCAN relaxation in a fixed cell, 2 runs (32 atoms, 35 k-points, cell with vacuum): 59 s (6 steps) and 81 s (5 steps) on 16 vCPUs (AMD EPYC).", "r²SCAN single point, 3 runs: from 33 s (16 atoms, 800 k-points) to 98 s (32 atoms, 80 k-points, cell with vacuum) on 16 vCPUs (AMD EPYC), summing to 3.1 min.", "Together these used 3.6 vCPU-hours and 9 s of an H100.", "These runs were for 4 cuts of its faces together."]}}